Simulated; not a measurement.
{"formula": "CoNiPd14", "space_group": "Amm2", "property": "electric field gradients and quadrupole couplings", "method": {"name": "r²SCAN", "program": "dft", "known_error": "In our tests on 74 crystals, none a known magnet or with a U, 83 quadrupole couplings lay typically 10% from the measured ones, but small ones can be far off, and in four salts with nearly degenerate d orbitals Fe's Mössbauer splittings were mostly 1.6 to 3 times too large."}, "notes": ["The gradients are those of the magnetic state, whose order, uneven filling of the orbitals or slight distortion can give a site a gradient or an asymmetry that the structure's symmetry forbids.", "The remaining notes are on the crystal's structure and ground state.", "r²SCAN puts the magnetic metals Cr, Fe and Co too low in energy beside many of their compounds, so one that has been made can seem unstable, most of all where that element is among its competing phases.", "r²SCAN can give a metal moments that are too large, or that the real one lacks, and can choose the wrong order."], "caution": "Some of these results are doubtful; see the notes after them.", "structure": {"cell": {"a": 8.971, "b": 5.495, "c": 9.481}, "sites": [["Co", "2a", 0, 0, 0], ["Ni", "2a", 0, 0, 0.5026], ["Pd", "2b", 0.5, 0, 0.334], ["Pd", "2b", 0.5, 0, 0.8341], ["Pd", "4c", 0.2464, 0, 0.165], ["Pd", "4c", 0.2478, 0, 0.6654], ["Pd", "4d", 0, 0.249, 0.7437], ["Pd", "4e", 0.5, 0.2501, 0.0828], ["Pd", "8f", 0.2388, 0.2493, 0.9182]], "relaxed_in": "r²SCAN", "starting_structure": "a calculated one from the Alexandria database"}, "values": {"sites": null}, "ground_state": {"method": "r²SCAN", "program": "dft", "energy_above_hull_meV_per_atom": 33, "magnetic_order": "ferromagnetic"}, "notes_on_the_results": {"notes": ["The gradients are for atoms at rest. Vzz is the tensor's principal value of largest size, in 10²¹ V/m², and η its asymmetry. C_Q is the size of eQVzz/h, for ⁵⁹Co, which has spin 7/2 and Q = +420 mb (Stone, IAEA, INDC(NDS)-0833, 2021). A site's number counts its element's sites in the structure's order. None is given as a value, since a gradient at Co didn't settle.", "The gradient at Co didn't settle, since its Vzz of about +1.03 changes by 1.96 on a coarser mesh of k-points.", "Vzz at other sites: Ni +1.42, Pd1 −2.46, Pd2 −1.25, Pd3 +0.91, Pd4 +0.52, Pd5 +2.37, Pd6 −1.26, Pd7 −1.03 (with η = 0.85, so of unsure sign). Vzz at Ni and Pd is unsure, since it changes much with the k-points.", "At another element's site that isn't called unsure, a coarser mesh of k-points may change the gradient by up to a quarter, or by 0.04 × 10²¹ V/m² where it is small."]}, "run_times": {"this_property": ["r²SCAN single point with electric field gradients, with its SCF unconverged, 3 runs (16 atoms, spin-polarised): from 13 min (384 k-points) to 38 min (864 k-points) on 16 vCPUs (Intel Xeon), summing to 72 min.", "r²SCAN single point with electric field gradients (16 atoms, 864 k-points, spin-polarised): 14 min on 32 vCPUs (Intel Xeon).", "r²SCAN single point with electric field gradients (16 atoms, 384 k-points, spin-polarised): 8.1 min on 16 vCPUs (Intel Xeon).", "Together these used 29 vCPU-hours."]}}